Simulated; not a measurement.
{"formula": "La8Ag2C", "space_group": "C2/m", "property": "electric field gradients and quadrupole couplings", "method": {"name": "r²SCAN", "program": "dft", "known_error": "In our tests on 74 crystals, none a known magnet or with a U, 83 quadrupole couplings lay typically 10% from the measured ones, but small ones can be far off, and in four salts with nearly degenerate d orbitals Fe's Mössbauer splittings were mostly 1.6 to 3 times too large."}, "notes": ["The gradients are for atoms at rest. Vzz is the tensor's principal value of largest size. A coupling is the size of eQVzz/h, for the isotope's tabulated quadrupole moment Q (Stone, IAEA, INDC(NDS)-0833, 2021). A site's number counts its element's sites in the structure's order.", "The gradients are those of the magnetic state, whose order, uneven filling of the orbitals or slight distortion can give a site a gradient or an asymmetry that the structure's symmetry forbids. Where it makes a site's atoms differ, the largest is given. An NQR line leaves out the hyperfine field of that order, which would split it.", "The remaining notes are on the crystal's structure and ground state.", "r²SCAN can give a metal moments that are too large, or that the real one lacks, and can choose the wrong order."], "caution": "Some of these results are doubtful; see the notes after them.", "values": {"sites": {"La1": {"Vzz_1e21_V_per_m2": 8.62, "asymmetry": 0.02, "Vzz_axis": "at 79° to its shortest bond (to Ag)", "isotope": "139La", "quadrupole_coupling_size_MHz": 42.9, "highest_NQR_line_MHz": 9.2}, "La2": {"Vzz_1e21_V_per_m2": -14.8, "asymmetry": 0.41, "Vzz_axis": "towards a neighbouring C", "isotope": "139La", "quadrupole_coupling_size_MHz": 73.7, "highest_NQR_line_MHz": 15.5}, "La3": {"Vzz_1e21_V_per_m2": 4.51, "asymmetry": 0.2, "Vzz_axis": "at 88° to its shortest bond (to Ag)", "isotope": "139La", "quadrupole_coupling_size_MHz": 22.5, "highest_NQR_line_MHz": 4.79}, "La4": {"Vzz_1e21_V_per_m2": 17.0, "asymmetry": 0.02, "Vzz_axis": "at 86° to its shortest bond (to C)", "isotope": "139La", "quadrupole_coupling_size_MHz": 84.7, "highest_NQR_line_MHz": 18.2}, "Ag": {"Vzz_1e21_V_per_m2": 6.36, "asymmetry": 0.67}, "C": {"Vzz_1e21_V_per_m2": -0.45, "asymmetry": 0.63}}}, "structure": {"cell": {"a": 18.913, "b": 3.895, "c": 9.597, "beta": 98.28}, "sites": [["La", "4i", 0.0932, 0, 0.5343], ["La", "4i", 0.138, 0, 0.0044], ["La", "4i", 0.2916, 0, 0.6509], ["La", "4i", 0.4864, 0, 0.8088], ["Ag", "4i", 0.3224, 0, 0.2398], ["C", "2a", 0, 0, 0]], "relaxed_in": "r²SCAN", "starting_structure": "a calculated one from the Alexandria database"}, "ground_state": {"method": "r²SCAN", "program": "dft", "energy_above_hull_meV_per_atom": 42, "magnetic_order": "ferromagnetic", "kind_of_order_is_decided_in_this_method": false}, "notes_on_the_results": {"notes": ["At Ag and C, a coarser mesh of k-points may change the gradient by up to a quarter, or by 0.04 × 10²¹ V/m² where it is small.", "The remaining notes are on the crystal's structure and ground state.", "The magnetic order is undecided, since the lowest states are too close to rank with confidence."]}, "run_times": {"this_property": ["r²SCAN single point with electric field gradients, 2 runs (11 atoms, spin-polarised): 1.9 min (320 k-points) and 3.6 min (648 k-points) on 16 vCPUs (AMD EPYC)."]}}